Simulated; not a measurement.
{"material": "amorphous SiO₂/largely crystalline HfO₂ with an oxide layer of 75% Be and 25% Ga", "family": "dipole layers between amorphous silica and largely crystalline hafnia", "design": {"dopant": "Ga", "codopant": "Be", "share": 75}, "added_cations_1e14_per_cm2": {"Be": 5.44, "Ga": 1.81}, "method": "Learned potentials made this structure. NEP89 quenched the two films, and PET-MAD relaxed them, and then, with every mass set to 25 u, melted the middle of the stack at 5000 K, held it at 3200 K for 4.5 ps, cooled it to 1400 K in 9 ps and then to 100 K, and relaxed it. r²SCAN at 500 eV (PAW, Γ point, dipole correction) then relaxed it for up to 12 steps, towards 0.12 eV/Å. Atoms tagged 0 stayed where the potentials put them, and those tagged 2 moved as one body. The undoped stacks' and crystalline oxides' values were calculated beforehand in the DFT code, with the same PAW files. A threshold shift is the vacuum step of a blank, which is the same stack with a layer of HfO₂, less this stack's.", "check_against_measurements": "This method missed its check: for six elements, differences between mean shifts were 0.32 V off, where 0.25 was allowed and predicting no change gives 0.44. That supports a large change's direction, and not its size. The other quantities are unchecked. No measured shift was compared for Be. No measured shift was compared for Ga.", "limits": "There is no silicon channel, gate metal or fixed charge, and the layer was put at the interface by hand. The potentials have no explicit long-range electrostatics. PET-MAD's energies favour large dipoles more than r²SCAN's do, so it probably exaggerates differences between layers. The slab's free faces can set its gap. The melt's height is fixed by an assumed volume for each oxide, which the added thickness mostly repeats.", "note": "This is one small glass. Its step scatters from glass to glass by 0.6 to 1.2 V, depending on the layer, so only the mean of many is a prediction. A state's shares are as the DFT code divides it among the atoms, and another division would give other shares.", "zero_of_the_shifts": "The blank only adds HfO₂ to HfO₂, which should shift nothing, yet its vacuum step lies 0.26 ± 0.05 V from that of the stack with no layer, for an unknown cause. So the zero of these shifts is unsure by about that much, and those from the blank were mostly more negative than the measured ones.", "threshold_shift_of_all_cells_V": {"mean": 0.144, "standard_error": 0.078, "cells": 127, "mean_from_the_stack_with_no_layer": 0.412}, "r2SCAN": {"vacuum_step_hafnia_less_silica_eV": -1.646, "slab_gap_eV": 4.257, "highest_filled_state_shares": {"Si": 0.03, "O": 0.94, "Hf": 0.01, "Ga": 0.0, "Be": 0.02}, "lowest_empty_state_shares": {"Si": 0.0, "O": 0.4, "Hf": 0.59, "Ga": 0.0, "Be": 0.0}, "threshold_shift_V": -0.376, "largest_force_left_eV_per_angstrom": 0.093, "dopants": {"Be": {"effective_coordination_number": 3.1, "oxygen_bond_angstrom": 1.578, "share_of_its_oxygens_on_Si": 0.53, "share_of_its_oxygens_on_Hf": 0.47}, "Ga": {"effective_coordination_number": 4.31, "oxygen_bond_angstrom": 1.9, "share_of_its_oxygens_on_Si": 0.62, "share_of_its_oxygens_on_Hf": 0.25}}, "Si_O_Si_bridges": 41, "oxygens_on_one_Si": 14, "O_O_bonds": 0}, "structure_from_the_learned_potentials": {"cell_angstrom": [10.5, 10.5, 28.0], "elements": "Si O O Si O O Si O O O O O O O O O O O Si Si O Si O O O O Si Si O O Si O O Si Si O Si O Si Si O O O O Si Si O O O O O O O Si Si O O O Si Si Si O O Si O O O Si O O O Si O Hf Hf O Hf O O O Hf O O Hf O O O O O O Hf Hf Hf O O O O Hf O Hf Hf O O Hf Hf O O Hf O Hf Hf O Hf O Hf O Hf O O O O O Hf O O Hf O O O Hf O O O O O O O O O O O Hf O Hf O Ga O O O Be Be O Be Be O O O Be Ga O Be", "tags": "11011001011100100110111101100100010001010000011110010010001101101000101011122212211221222112121122221112122112222112111122112212112121122122111211111111111111111", "positions_angstrom": [[5.272, 9.799, 11.075], [3.313, 6.809, 9.757], [6.627, 9.704, 5.479], [9.243, 2.81, 11.695], [7.925, 6.486, 12.331], [6.718, 4.893, 7.673], [4.509, 2.993, 8.386], [5.882, 2.915, 9.224], [7.6, 8.615, 7.771], [10.407, 3.777, 18.979], [5.426, 6.006, 11.532], [6.637, 9.752, 10.2], [5.556, 5.339, 5.336], [1.045, 4.351, 5.996], [4.058, 9.904, 9.997], [8.348, 3.036, 8.336], [1.243, 9.675, 5.61], [7.422, 4.775, 10.248], [2.029, 6.544, 10.731], [0.204, 8.68, 6.386], [4.901, 8.534, 11.991], [0.075, 2.514, 15.847], [2.26, 0.674, 12.605], [0.89, 7.646, 10.371], [4.457, 6.346, 7.455], [7.745, 2.312, 11.497], [4.448, 6.999, 12.37], [7.862, 9.688, 6.556], [9.864, 2.401, 6.299], [1.466, 5.026, 10.433], [4.021, 10.445, 8.495], [7.293, 3.114, 5.888], [2.915, 6.08, 5.362], [0.96, 3.55, 9.914], [3.371, 5.82, 8.518], [4.822, 3.277, 6.806], [7.117, 3.914, 8.916], [10.181, 1.341, 12.02], [1.555, 5.878, 6.252], [7.014, 6.124, 11.083], [3.652, 4.265, 8.935], [3.831, 10.454, 5.375], [1.917, 5.953, 7.833], [3.85, 1.557, 8.585], [6.113, 4.17, 6.334], [1.197, 0.974, 11.371], [7.103, 7.248, 9.911], [2.82, 6.723, 12.147], [5.184, 0.66, 12.054], [1.891, 1.73, 6.228], [5.171, 9.845, 7.514], [1.76, 2.333, 10.683], [8.015, 0.734, 7.044], [0.844, 2.901, 6.732], [0.374, 8.561, 15.092], [9.223, 9.119, 5.878], [2.683, 10.059, 7.66], [0.941, 3.118, 8.346], [0.219, 8.948, 9.631], [7.622, 8.672, 9.427], [2.395, 0.167, 6.173], [4.692, 6.84, 13.952], [0.146, 9.148, 16.658], [8.362, 2.306, 6.865], [0.941, 10.262, 10.322], [4.749, 7.971, 5.456], [0.517, 7.113, 5.994], [4.431, 6.442, 5.841], [9.13, 9.0, 9.956], [0.293, 8.938, 7.993], [9.93, 3.392, 10.374], [5.069, 9.499, 5.915], [1.458, 2.802, 16.716], [5.878, 2.047, 18.414], [6.867, 4.084, 15.757], [3.693, 9.056, 20.845], [4.81, 7.308, 21.134], [6.175, 0.305, 22.606], [2.748, 8.638, 17.734], [3.691, 5.562, 20.846], [4.808, 0.307, 21.131], [4.841, 0.157, 18.962], [2.71, 0.55, 15.368], [7.474, 9.051, 22.235], [3.693, 2.059, 20.844], [9.557, 3.681, 15.534], [8.943, 5.554, 20.846], [6.219, 2.051, 20.648], [8.618, 0.301, 22.657], [0.058, 7.351, 19.003], [1.1, 9.085, 18.537], [2.225, 9.055, 22.239], [0.706, 5.531, 18.491], [3.369, 3.809, 22.658], [4.916, 3.804, 18.987], [7.242, 0.464, 18.279], [8.618, 3.8, 22.655], [4.808, 3.81, 21.132], [8.622, 7.303, 22.663], [7.47, 2.05, 22.232], [3.457, 2.813, 15.429], [0.459, 9.783, 13.998], [2.559, 5.378, 17.884], [2.222, 2.057, 22.234], [2.26, 6.061, 15.8], [0.926, 3.808, 22.608], [8.944, 9.051, 20.845], [3.59, 10.372, 17.048], [2.406, 4.424, 14.821], [10.062, 7.303, 21.137], [10.058, 3.802, 21.132], [0.973, 9.046, 20.654], [7.473, 5.552, 22.235], [10.146, 0.163, 18.99], [6.182, 9.058, 18.542], [3.374, 7.31, 22.664], [0.713, 1.913, 18.505], [5.112, 7.303, 18.96], [7.167, 8.15, 14.355], [4.503, 1.719, 16.953], [6.221, 9.049, 20.65], [6.181, 7.303, 22.608], [4.753, 5.574, 17.941], [7.186, 3.074, 17.361], [6.176, 3.806, 22.606], [2.222, 5.558, 22.238], [8.315, 5.56, 14.795], [0.969, 2.051, 20.65], [8.542, 10.321, 15.342], [5.677, 7.483, 15.546], [6.22, 5.553, 20.65], [4.006, 6.725, 16.428], [0.97, 5.551, 20.652], [0.237, 5.956, 16.548], [9.523, 3.781, 12.902], [3.368, 0.309, 22.656], [8.942, 2.05, 20.842], [9.85, 1.594, 17.0], [0.931, 7.302, 22.613], [0.927, 0.307, 22.607], [9.666, 7.546, 14.692], [8.81, 10.232, 17.292], [7.877, 8.53, 17.716], [10.058, 0.302, 21.132], [7.798, 0.111, 13.113], [9.53, 0.525, 13.756], [5.294, 9.192, 16.617], [6.432, 6.018, 16.719], [0.409, 1.641, 14.524], [8.137, 6.944, 13.773], [9.142, 4.309, 14.204], [2.11, 0.526, 18.343], [3.798, 1.218, 12.733], [7.643, 9.592, 14.299], [1.766, 7.787, 14.979], [4.116, 2.282, 13.714], [4.872, 4.13, 16.101], [1.636, 0.478, 14.207], [6.713, 1.657, 12.838], [6.887, 2.814, 14.261], [9.54, 6.274, 15.57]]}, "structure_after_r2SCAN": {"cell_angstrom": [10.5, 10.5, 28.0], "elements": "Si O O Si O O Si O O O O O O O O O O O Si Si O Si O O O O Si Si O O Si O O Si Si O Si O Si Si O O O O Si Si O O O O O O O Si Si O O O Si Si Si O O Si O O O Si O O O Si O Hf Hf O Hf O O O Hf O O Hf O O O O O O Hf Hf Hf O O O O Hf O Hf Hf O O Hf Hf O O Hf O Hf Hf O Hf O Hf O Hf O O O O O Hf O O Hf O O O Hf O O O O O O O O O O O Hf O Hf O Ga O O O Be Be O Be Be O O O Be Ga O Be", "tags": "11011001011100100110111101100100010001010000011110010010001101101000101011122212211221222112121122221112122112222112111122112212112121122122111211111111111111111", "positions_angstrom": [[5.2, 9.635, 11.045], [3.278, 6.771, 9.78], [6.627, 9.704, 5.479], [9.172, 2.591, 11.662], [7.952, 6.369, 12.274], [6.718, 4.893, 7.673], [4.509, 2.993, 8.386], [5.881, 2.917, 9.218], [7.6, 8.615, 7.771], [10.132, 3.116, 18.893], [5.419, 5.876, 11.506], [6.584, 9.646, 10.199], [5.556, 5.339, 5.336], [1.045, 4.351, 5.996], [4.008, 9.814, 9.961], [8.348, 3.036, 8.336], [1.243, 9.675, 5.61], [7.462, 4.706, 10.259], [1.993, 6.443, 10.74], [0.204, 8.68, 6.386], [4.841, 8.377, 11.972], [-0.255, 2.015, 15.832], [2.112, 0.415, 12.58], [0.842, 7.532, 10.361], [4.457, 6.346, 7.455], [7.68, 2.091, 11.407], [4.425, 6.832, 12.375], [7.862, 9.688, 6.556], [9.864, 2.401, 6.299], [1.438, 4.921, 10.448], [4.021, 10.445, 8.495], [7.293, 3.114, 5.888], [2.915, 6.08, 5.362], [0.926, 3.449, 9.937], [3.371, 5.82, 8.518], [4.822, 3.277, 6.806], [7.117, 3.914, 8.916], [10.08, 1.118, 11.946], [1.555, 5.878, 6.252], [6.999, 6.046, 11.058], [3.652, 4.265, 8.935], [3.831, 10.454, 5.375], [1.917, 5.953, 7.833], [3.85, 1.557, 8.585], [6.113, 4.17, 6.334], [1.115, 0.825, 11.333], [7.056, 7.162, 9.873], [2.795, 6.577, 12.153], [5.061, 0.48, 12.03], [1.891, 1.73, 6.228], [5.171, 9.845, 7.514], [1.704, 2.2, 10.696], [8.015, 0.734, 7.044], [0.844, 2.901, 6.732], [0.181, 8.132, 14.949], [9.223, 9.119, 5.878], [2.683, 10.059, 7.66], [0.941, 3.118, 8.346], [0.183, 8.837, 9.616], [7.59, 8.594, 9.419], [2.395, 0.167, 6.173], [4.677, 6.604, 13.941], [-0.17, 8.618, 16.529], [8.362, 2.306, 6.865], [0.917, 10.146, 10.257], [4.749, 7.971, 5.456], [0.517, 7.113, 5.994], [4.431, 6.442, 5.841], [9.099, 8.888, 9.956], [0.293, 8.938, 7.993], [9.902, 3.256, 10.401], [5.069, 9.499, 5.915], [1.128, 2.303, 16.704], [5.589, 1.386, 18.342], [6.757, 3.522, 15.834], [3.381, 8.366, 20.742], [4.498, 6.618, 21.031], [5.863, -0.385, 22.504], [2.355, 7.93, 17.491], [3.379, 4.872, 20.743], [4.496, -0.383, 21.029], [4.522, -0.526, 18.868], [2.413, 0.042, 15.299], [7.162, 8.36, 22.132], [3.381, 1.369, 20.741], [9.142, 3.133, 15.553], [8.631, 4.864, 20.743], [5.907, 1.361, 20.545], [8.306, -0.389, 22.554], [-0.251, 6.668, 18.895], [0.768, 8.411, 18.415], [1.913, 8.365, 22.136], [0.45, 4.862, 18.361], [3.057, 3.119, 22.555], [4.61, 3.112, 18.915], [6.974, -0.226, 18.285], [8.306, 3.109, 22.553], [4.495, 3.12, 21.029], [8.31, 6.613, 22.56], [7.158, 1.36, 22.13], [3.205, 2.362, 15.485], [0.23, 9.385, 13.885], [2.34, 4.877, 17.845], [1.91, 1.367, 22.131], [2.121, 5.729, 15.822], [0.614, 3.118, 22.505], [8.632, 8.36, 20.742], [3.268, 9.743, 16.92], [2.251, 4.048, 14.93], [9.75, 6.612, 21.034], [9.746, 3.112, 21.03], [0.661, 8.356, 20.552], [7.161, 4.862, 22.132], [9.822, -0.517, 18.87], [5.872, 8.445, 18.45], [3.062, 6.62, 22.562], [0.427, 1.244, 18.428], [4.833, 6.684, 18.885], [7.039, 7.806, 14.331], [4.192, 1.08, 16.91], [5.909, 8.359, 20.548], [5.869, 6.613, 22.505], [4.559, 4.923, 17.888], [6.968, 2.346, 17.352], [5.864, 3.116, 22.503], [1.91, 4.868, 22.135], [8.094, 5.168, 14.78], [0.657, 1.361, 20.547], [8.283, 9.984, 15.218], [5.713, 6.951, 15.6], [5.908, 4.863, 20.547], [3.975, 6.091, 16.331], [0.658, 4.861, 20.549], [0.026, 5.449, 16.45], [9.411, 3.494, 12.93], [3.056, -0.381, 22.554], [8.63, 1.36, 20.739], [9.573, 0.996, 16.927], [0.619, 6.612, 22.51], [0.615, -0.383, 22.505], [9.509, 7.083, 14.554], [8.487, 9.646, 17.14], [7.43, 7.922, 17.291], [9.746, -0.388, 21.03], [7.632, -0.23, 12.957], [9.335, 0.156, 13.628], [4.963, 8.598, 16.55], [6.323, 5.352, 16.802], [0.16, 1.244, 14.472], [8.075, 6.674, 13.749], [8.826, 3.874, 14.205], [1.806, -0.169, 18.252], [3.654, 0.93, 12.743], [7.413, 9.257, 14.157], [1.584, 7.389, 14.863], [3.912, 1.923, 13.793], [4.73, 3.506, 16.16], [1.411, 0.08, 14.115], [6.63, 1.393, 12.71], [6.767, 2.483, 14.16], [9.363, 5.834, 15.484]]}, "run_times": ["melt and quench of 2 cells with the learned potential PET-MAD, 64 runs (161 atoms): 1,880 to 5,848 s each on 4 vCPUs (AMD EPYC, Intel Xeon).", "r²SCAN relaxation, 127 runs (161 atoms): 128 to 845 s each on 16 vCPUs (AMD EPYC, Intel Xeon).", "HSE06 single point, 4 runs (161 atoms): 317 to 617 s each on 16 vCPUs (AMD EPYC)."]}